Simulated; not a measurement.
{"formula": "LiSr3FeO6", "space_group": "R-3c", "property": "band gap", "method": {"name": "HSE06, without phonons or spin–orbit coupling", "program": "dft", "known_error": "In our tests on 44 magnetic insulators of 3d metals, HSE06 missed the measured gap, mostly an edge of absorption, by 0.7 eV on average, and was usually too wide."}, "notes": ["Excitations within a partly filled d shell can absorb light far below this gap.", "Coordinates of k are in the reciprocal axes of the conventional cell.", "The remaining notes are on the crystal's structure and ground state.", "r²SCAN+U can choose the wrong magnetic order, or give one to a crystal that really has none."], "structure": {"cell": {"a": 9.501, "c": 10.916}, "sites": [["Li", "6a", 0, 0, 0.25], ["Sr", "18e", 0.3598, 0, 0.25], ["Fe", "6b", 0, 0, 0], ["O", "36f", 0.0194, 0.1684, 0.3974]], "relaxed_in": "r²SCAN+U (U = 2.5 eV on Fe)", "starting_structure": "a guess, made by putting other elements into another crystal's structure, and relaxing or resizing it with learned potentials"}, "values": {"band_gap_eV": 2.73, "gap_type": "indirect", "valence_top_at": "zone-boundary point k = (0.5, 0.5, 0)", "conduction_bottom_at": "Γ", "least_direct_gap_eV": 2.81, "least_direct_gap_at": "zone-boundary point k = (0.5, 0.5, 0)", "sizes_of_the_largest_moments_within_atomic_spheres_μB": {"Fe": 2.78}}, "ground_state": {"method": "r²SCAN+U", "program": "dft", "energy_above_hull_meV_per_atom": 0, "band_gap_eV": 1.62, "magnetic_order": "antiferromagnetic"}, "run_times": {"this_property": ["HSE06 single point (22 atoms, 32 k-points, spin-polarised): 28 s on 16 vCPUs (AMD EPYC)."]}}